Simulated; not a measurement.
{"title": "Diffusion of Na through Ta₂C, by Ta vacancies", "series": ["Guests in Ta₂C, on the Ta site", "Na in conducting carbides, on a metal's site"], "method": "Plane-wave PAW DFT in our DFT code, in a neutral periodic cell of the ideal crystal, of fixed size, at 0 K, with no zero-point energy or spin–orbit coupling. The learned potential PET-OMat-S 1.0 proposed starting structures, and gives none of the values. r²SCAN relaxed them with quicker settings: a 2×2×2 k-mesh, a smearing of 0.2 eV, coarser grids, larger cores for a host's late metals, and plane waves that fade out around 390 eV. r²SCAN's energies are single points at those structures, on a 6×6×6 mesh (interpolated from a coarser one) with that cutoff at 390 eV and a search for lower electronic and magnetic states, and are extrapolated from a smearing of 0.1 eV to none. PBEsol, RPBE and optB86b-vdW gave single points on the coarse mesh, with spin only where r²SCAN has moments and with those structures stretched to each one's own lattice, and take r²SCAN's correction for the mesh. Tantalum has 13 valence electrons.", "search": "The potential found 16 forms and tried 85 paths between them. r²SCAN then made 15 relaxations, screened the saddles that could matter by single points, and made 8 climbing-image elastic bands, from bent starts. No saddle's vibrations were calculated. The search allows one vacancy, within 5.5 Å of the guest, and at most one host atom on a wrong site, so it leaves out clusters of vacancies. This is diffusion through the perfect lattice, while in a real film grain boundaries are often much faster.", "definitions": "The migration barrier is the highest saddle of the lowest path found on which the guest can travel without end, over the defect's lowest form. The pair has to travel as a whole, so the vacancy must also get round the guest, or leave it and come back. A binding energy is positive where the two attract. The activation energies are the highest saddle over the lone guest on its site, with and without the cost of making the vacancy, and hold at low temperature while few guests are paired. But where a vacancy costs less than the binding energy, most guests on these sites are paired in equilibrium, so the one with equilibrium vacancies counts from the pair, and equals the migration barrier. Clusters aren't allowed for. A guest that prefers another sort of site has to pay that difference too. A removed host atom goes to a reservoir at either of two limits. Each is where the host meets that pure element (body-centred cubic Ta; diamond) or, if that comes first, where the other element's vacancies cost nothing. Each method has its own limits, which are named as in r²SCAN. These are outer bounds, which ignore antisites, the host's other compounds and any that the guest would form. A relaxation volume is by how much the defect would swell the crystal at a fixed shape (which the bulk modulus also assumes), and directions are on the conventional cell's three axes.", "known_errors": "Against measurements, the main method's activation energies with equilibrium vacancies, taken at a pure element's chemical potential or midway between the two and not at these records' narrower limits, were 51% off on average (2.25 eV, and at worst 101% too high, for Mo in MoSi₂) for 10 cases in TiC, ZrC, NbC, NiAl, MoSi₂, TiSi₂, CoSi₂ and TiN, and 9 were too high. That misses our mark for the values. The other functionals erred alike. The cell's size and the search's limits explain a part. The rest, which wasn't tested, is probably that real samples are off stoichiometry, and diffuse by clusters of defects or along boundaries. So diffusion in a real film may be many decades faster. The barrier wasn't checked apart from the other terms. In tests, a final mesh 1.6 times as dense moved 9 barriers by 0.01 eV on average (0.4% of their size, and 0.03 eV at most), and 21 vacancies' formation energies by 0.03 eV on average (1.4% of their size, and 0.13 eV at most). Cells of twice the size moved 14 barriers by 0.09 eV on average (3.0% of their size, and 0.39 eV at most), and 12 vacancies' formation energies by 0.07 eV on average (2.3% of their size, and 0.29 eV at most). VASP in our DFT code's place moved 7 barriers by 0.01 eV on average (0.3% of their size, and 0.02 eV at most), and 4 vacancies' formation energies by 0.01 eV on average (0.3% of their size, and 0.02 eV at most). The search can miss a lower path or form. Of 53 routes that a test searched again, twice as hard and with other potentials, 4 ended with a saddle or a resting form over 0.1 eV lower, and 2 with one that much higher, by up to 23% of the barrier. Binding energies are less sure in proportion. The denser mesh moved 7 of them by 0.03 eV on average (9% of their size, and 0.06 eV at most), and the larger cells moved 10 by 0.04 eV (10%, and 0.14 eV at most).", "host": {"name": "Ta₂C", "structure": "anti-CdI₂ type", "space_group": "P-3m1 (164)", "r²SCAN lattice constants, Å": [3.11, 3.11, 4.942], "r²SCAN bulk modulus, GPa": 270, "supercell": "108 sites, at least 11.85 Å from their images", "formation energy, eV per atom": {"r²SCAN": -0.73, "PBEsol": -0.67, "RPBE": -0.66, "optB86b-vdW": -0.66}, "r²SCAN mean Bader charges, e": {"Ta": 1.0, "C": -2.01}, "r²SCAN chemical potentials, in eV from the pure elements'": {"Ta-rich": {"Ta": 0.0, "C": -2.19}, "C-rich": {"Ta": -1.1, "C": 0.0}}}, "values": {"migration barrier, eV": {"r²SCAN": 4.13, "PBEsol": 4.07, "RPBE": 3.99, "optB86b-vdW": 3.89}, "vacancy's formation energy, eV": {"against pure Ta": {"r²SCAN": 5.46, "PBEsol": 5.68, "RPBE": 5.16, "optB86b-vdW": 5.49}, "Ta-rich": {"r²SCAN": 5.46, "PBEsol": 5.68, "RPBE": 5.16, "optB86b-vdW": 5.49}, "C-rich": {"r²SCAN": 4.36, "PBEsol": 4.68, "RPBE": 4.17, "optB86b-vdW": 4.5}}, "activation energy with equilibrium vacancies, eV": {"Ta-rich": {"r²SCAN": 8.24, "PBEsol": 8.35, "RPBE": 7.77, "optB86b-vdW": 8.05}, "C-rich": {"r²SCAN": 7.14, "PBEsol": 7.35, "RPBE": 6.77, "optB86b-vdW": 7.06}}, "binding energy of the lowest pair, eV": {"r²SCAN": 1.35, "PBEsol": 1.4, "RPBE": 1.38, "optB86b-vdW": 1.33}, "activation energy at a fixed concentration of vacancies, eV": {"r²SCAN": 2.78, "PBEsol": 2.67, "RPBE": 2.61, "optB86b-vdW": 2.56}, "r²SCAN binding energy of a pair 5.39 Å apart, partly with the quicker settings, eV": 0.02, "the path's highest hop that moves the guest": {"in which": "the guest moves 2.94 Å", "its top over the lowest pair, eV": {"r²SCAN": 2.62, "PBEsol": 2.52, "RPBE": 2.5, "optB86b-vdW": 2.51}}, "directions": "That barrier is for travel within the (0 0 1) plane or any equivalent. A vacancy that goes further than 5.5 Å from the guest wasn't tried, and might open more directions at that barrier.", "migration barrier in all three dimensions (an upper bound), eV": {"PBEsol": 6.64, "RPBE": 6.55, "optB86b-vdW": 6.54}}, "rates": {"about": "Each is log₁₀ of a rate in s⁻¹, as ν exp(−E/kT) with that functional's energy. ν is 3.3 THz, the frequency in a sine-shaped well of the limiting hop's r²SCAN height, length and mass. That leaves out the entropy and the number of equivalent hops, which can add two or more decades, and an error of 0.1 eV is 0.75 decades at 400 °C.", "one pair's passages over the highest saddle": {"100 °C": {"r²SCAN": -43.3, "PBEsol": -42.4, "RPBE": -41.4, "optB86b-vdW": -40.0}, "400 °C": {"r²SCAN": -18.4, "PBEsol": -17.9, "RPBE": -17.3, "optB86b-vdW": -16.6}, "800 °C": {"r²SCAN": -6.9, "PBEsol": -6.6, "RPBE": -6.2, "optB86b-vdW": -5.7}}}, "the lowest form, in r²SCAN": {"form": "The guest is on a site of Ta, 0.31 Å from its centre. Empty site: Ta (2.7 Å from the guest).", "guest's nearest atoms' distances, Å": {"C": [2.39, 2.39, 2.51], "Ta": [2.96, 2.96, 3.09, 3.09, 3.1, 3.1]}, "guest's moment, μB": 0.0, "relaxation volume, Å³": 1.0, "atoms around the guest (x y z from it, Å)": "C 1.51 -0.98 1.56; C -0.09 1.80 1.56; C -1.70 -0.98 1.57; Ta -1.73 0.91 -2.22; Ta -0.08 -1.96 -2.22; Ta 1.42 2.72 0.33; Ta 3.07 -0.13 0.33; Ta -1.63 2.62 0.29; Ta 1.45 -2.72 0.29; Ta -1.65 -2.71 0.30; Ta -3.18 -0.07 0.30; Ta 1.42 0.82 2.75; Ta -0.10 -1.82 2.76; Ta -1.62 0.82 2.76"}, "the highest saddle, in r²SCAN": {"on a hop in which": "an atom of Ta moves 3.18 Å", "that atom's nearest atoms' distances, Å": {"Ta": [2.63, 2.71, 2.82, 3.18, 3.21], "C": [2.64, 2.76, 2.95, 3.15], "Na": [2.83]}, "guest's nearest atoms' distances, Å": {"C": [2.33, 2.35, 2.39], "Ta": [2.83, 2.97, 3.02]}, "guest's moment, μB": 0.0, "relaxation volume, Å³": -0.1, "atoms around the guest (x y z from it, Å)": "C -0.05 1.83 1.44; C 1.59 -0.97 1.43; C -1.66 -0.94 1.43; Ta -0.73 -2.48 -1.15; Ta 1.57 0.86 -2.38; Ta -1.68 0.84 -2.36; Ta 1.48 2.64 0.14; Ta 3.04 -0.05 0.14; Ta -1.58 2.62 0.14; Ta -3.09 -0.11 0.14; Ta -0.08 -1.81 2.53; Ta 1.48 0.84 2.61; Ta -1.57 0.85 2.62; Ta 1.62 -2.74 0.18"}, "path": {"about": "Energies here are r²SCAN's with the quicker settings, over form A, which is the lowest with the final ones. These hops can be repeated without end, and each round advances the guest by 1.56 Å along [1 1 0] on average.", "forms": {"A": {"energy, eV": 0.0, "form": "The guest is on a site of Ta, 0.31 Å from its centre. Empty site: Ta (2.7 Å from the guest)."}, "B": {"energy, eV": 1.32, "form": "The guest is on a site of Ta, 0.14 Å from its centre. Empty site: Ta (3.0 Å from the guest)."}}, "hops": [{"from": "A", "to": "B", "in which": "an atom of Ta moves 3.18 Å", "top, eV": 4.15}, {"from": "B", "to": "B", "in which": "the guest moves 2.94 Å", "top, eV": 2.58}, {"from": "B", "to": "A", "in which": "an atom of Ta moves 3.18 Å", "top, eV": 4.15}, {"from": "A", "to": "A", "in which": "the guest moves 2.42 Å", "top, eV": 0.49}]}, "run_times": ["r²SCAN relaxation of the perfect supercell, in our DFT code (108 atoms): 64 s on 16 vCPUs (AMD EPYC).", "r²SCAN single points at the full cutoff, on the fine mesh with a search for lower electronic states, and on the coarse mesh, in our DFT code, 2 runs (107 to 108 atoms): 641 to 657 s each on 16 vCPUs (AMD EPYC).", "single points in PBEsol, RPBE, optB86b-vdW, in our DFT code, 2 runs (107 to 108 atoms): 102 to 114 s each on 8 vCPUs (AMD EPYC).", "relaxations of a reference crystal or molecule in each functional, in our DFT code, 8 runs (1 to 8 atoms): 4 to 23 s each on 8 vCPUs (AMD EPYC).", "a search for forms and paths with the learned potential PET-OMat-S 1.0, which only proposes structures (107 atoms): 549 s on 8 vCPUs (Intel Xeon).", "a stretch of the search for the lowest path, which is many r²SCAN relaxations and elastic bands, in our DFT code (107 atoms): 215 s on one H100.", "r²SCAN single points at the full cutoff, on the fine mesh with a search for lower electronic states, and on the coarse mesh, in our DFT code, 5 runs (107 to 108 atoms): 26 to 44 s each on one H100.", "single points in PBEsol, RPBE, optB86b-vdW, in our DFT code, 2 runs (107 to 108 atoms): 17 to 29 s each on one H100.", "a search for single sites' forms with the learned potential PET-OMat-S 1.0, which only proposes structures, 2 runs (107 to 108 atoms): 48 to 214 s each on 4 vCPUs (Intel Xeon).", "r²SCAN relaxations of one site, in our DFT code, 2 runs (107 to 108 atoms): 123 to 220 s each on 8 vCPUs (AMD EPYC, Intel Xeon Platinum 8488C)."]}